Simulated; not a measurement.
{"formula": "Ca2RhTaO6", "space_group": "P2_1/c", "property": "Seebeck coefficient against doping and temperature", "of": {"carriers": "electrons"}, "method": {"name": "Boltzmann equation at a constant relaxation time, on r²SCAN's bands with spin–orbit coupling", "program": "The DFT code and BoltzTraP2 26.3.1", "known_error": "In our only tests with gaps over 1 eV in r²SCAN, on three oxides and TiCoSb, whose gaps reach 2.2 eV, it fell short of all 14 measured coefficients, typically by a third."}, "notes": ["BoltzTraP2 interpolated the bands from 519 k-points that symmetry leaves distinct, and misses further points near the edges by about 1 meV.", "Each mass is that of one parabolic band with as many electrons and the same conductivity or Seebeck coefficient.", "The values without an axis are for grains of all orientations side by side. In so low a symmetry the axes are the conductivity's principal ones, which are found anew at each doping and temperature.", "While one sign of carrier conducts, the coefficient depends on how the relaxation time changes with energy, and not on its length. The second set of values has scattering in proportion to the density of states, which in doped crystals missed measurements by more, nearly always falling short, and sometimes had the wrong sign.", "The highest power factor is sought among the dopings of 10¹⁷ to 10²¹ per cm³ that give the coefficient the carriers' own sign, and leave the Fermi level within 0.5 eV of the gap.", "Doping only moves the Fermi level in the static crystal's bands, which is crude at 10²¹ per cm³. Phonon drag and polarons are left out, and whether the crystal can be so doped or so heated isn't calculated.", "The remaining notes are on the crystal's structure and ground state.", "In our tests on compounds of Rh, Ir, Pd, Pt or Au with oxygen or a halogen, the gap in r²SCAN was typically 30 to 50% narrower than HSE06's, which may itself be too wide."], "caution": "Some of these results are doubtful; see the notes after them.", "structure": {"cell": {"a": 5.423, "b": 5.577, "c": 9.406, "beta": 124.59}, "sites": [["Ca", "4e", 0.2341, 0.0529, 0.7475], ["Rh", "2a", 0, 0, 0], ["Ta", "2d", 0.5, 0, 0.5], ["O", "4e", 0.1602, 0.1994, 0.4549], ["O", "4e", 0.2525, 0.7098, 0.45], ["O", "4e", 0.3466, 0.0283, 0.2535]], "relaxed_in": "r²SCAN", "starting_structure": "a calculated one from the Alexandria database"}, "values": {"net_doping_per_cm3": [1e+18, 1e+19, 1e+20, 1e+21], "seebeck_coefficient_microvolt_per_K": {"300 K": [-604, -410, -236, -76], "600 K": [-707, -509, -313, -127], "900 K": [-749, -551, -354, -160]}, "seebeck_coefficient_with_scattering_by_density_of_states_microvolt_per_K": {"300 K": [-433, -244, -116, -62], "600 K": [-611, -415, -236, -103], "900 K": [-690, -493, -301, -133]}, "seebeck_coefficient_by_axis_microvolt_per_K": {"best conducting": {"300 K": [-587, -393, -219, -72], "600 K": [-695, -498, -303, -122], "900 K": [-740, -543, -346, -156]}, "second": {"300 K": [-618, -425, -247, -78], "600 K": [-715, -517, -320, -130], "900 K": [-754, -556, -358, -164]}, "third": {"300 K": [-614, -421, -246, -78], "600 K": [-714, -516, -320, -129], "900 K": [-753, -555, -357, -162]}}, "conductivity_over_relaxation_time_1e18_per_ohm_m_s": {"300 K": [0.04, 0.4, 3.9, 38], "600 K": [0.038, 0.38, 3.8, 36], "900 K": [0.036, 0.35, 3.5, 34]}, "conductivity_over_relaxation_time_by_axis_1e18_per_ohm_m_s": {"best conducting": {"300 K": [0.05, 0.5, 4.8, 39], "600 K": [0.042, 0.42, 4.2, 37], "900 K": [0.038, 0.38, 3.8, 34]}, "second": {"300 K": [0.035, 0.35, 3.6, 37], "600 K": [0.036, 0.36, 3.6, 35], "900 K": [0.035, 0.35, 3.5, 34]}, "third": {"300 K": [0.034, 0.34, 3.5, 36], "600 K": [0.035, 0.35, 3.5, 34], "900 K": [0.034, 0.34, 3.4, 33]}}, "undoped_seebeck_coefficient_microvolt_per_K": {"900 K": -796}, "undoped_seebeck_coefficient_with_scattering_by_density_of_states_microvolt_per_K": {"900 K": -900}, "undoped_seebeck_coefficient_by_axis_microvolt_per_K": {"best conducting": {"900 K": -784}, "second": {"900 K": -793}, "third": {"900 K": -814}}, "undoped_conductivity_over_relaxation_time_1e18_per_ohm_m_s": {"900 K": 0.0022}, "undoped_conductivity_over_relaxation_time_by_axis_1e18_per_ohm_m_s": {"best conducting": {"900 K": 0.0024}, "second": {"900 K": 0.0022}, "third": {"900 K": 0.0021}}, "undoped_carriers_of_each_sign_per_cm3": {"900 K": 5.7e+16}, "fermi_level_above_the_conduction_band_bottom_eV": {"300 K": [-0.09, -0.03, 0.04, 0.16], "600 K": [-0.26, -0.15, -0.02, 0.14], "900 K": [-0.46, -0.28, -0.1, 0.12]}, "conductivity_mass_in_electron_masses": {"300 K": [0.71, 0.71, 0.71, 0.75], "600 K": [0.75, 0.75, 0.75, 0.79], "900 K": [0.79, 0.79, 0.8, 0.84]}, "seebeck_mass_in_electron_masses": {"300 K": [2.4, 2.4, 2.8, 2.6], "600 K": [2.6, 2.6, 2.6, 2.4], "900 K": [2.4, 2.4, 2.4, 2.2]}, "highest_power_factor_over_relaxation_time_1e10_W_per_m_K2_s": {"300 K": 30, "600 K": 61, "900 K": 87}, "doping_at_that_power_factor_per_cm3": {"300 K": 4e+20, "600 K": 6e+20, "900 K": 9e+20}, "seebeck_coefficient_at_that_power_factor_microvolt_per_K": {"300 K": -143, "600 K": -166, "900 K": -173}, "gap_of_these_bands_eV": 1.53}, "ground_state": {"method": "r²SCAN", "program": "dft", "energy_above_hull_meV_per_atom": 2, "magnetic_order": "none"}, "notes_on_the_results": {"notes": ["The bands have a gap of 1.53 eV, against a gap of 1.57 eV without spin–orbit coupling.", "Within 0.3 eV of their bottom, the conduction bands have minima at Γ (one valley), at the zone-boundary point k = (0, 0, 0.5) (one valley, 0.08 eV higher), at the zone-boundary point k = (0.5, 0.5, −0.5) (one valley, 0.15 eV higher) and at Γ (one valley, 0.19 eV higher). Here k is in the reciprocal axes of the conventional cell. Valleys with a barrier of under 15 meV between them count as one.", "The undoped values hang on the gap, and the coefficient above all on the assumption that electrons and holes have the same relaxation time. At 900 K they hold only for a perfect crystal, since a real one's defects can outnumber so few carriers. At 900 K the coefficient can be tens of μV/K off, since the sums count no state over 18 kT from the Fermi level. At 300 and 600 K the gap is too wide for the sums to give them."]}, "run_times": {"this_property": ["r²SCAN+SOC single point with band energies, 5 runs (20 atoms, 36 k-points): from 26 s (bands at 119 k-points) to 59 s (bands at 55 k-points) on 16 vCPUs, summing to 2.9 min.", "BoltzTraP2, band interpolation and Boltzmann transport (20 atoms, 10 bands, 519 irreducible k-points): 5 s on 4 vCPUs (Intel Xeon).", "BoltzTraP2, band interpolation and search for valleys (20 atoms, 10 bands, 519 irreducible k-points): 3 s on 4 vCPUs (Intel Xeon).", "Together these used 47 vCPU-minutes."]}}